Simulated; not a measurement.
{"formula": "V6FeRh", "space_group": "Cmmm", "property": "magnetic ground state among collinear orders", "method": {"name": "r²SCAN", "program": "dft", "known_error": "On metals of V to Ni other than oxides and halides in our tests, it told rightly whether a magnet has a net moment or is an antiferromagnet in 82 of 96, made strong magnets' net moments 14% too large on average, and gave moments to 13 of 22 that have no magnetic order. Its competing phases and elements may have used any of our builds. Put on one zero, their energies agreed within 0.13 meV per atom in nine of ten, but about one magnetic run in fifty ended in another state."}, "notes": ["The moments are spins alone, and a site's is that within a sphere whose radius is about 0.4 of its atom's shortest bond.", "A label such as V1 counts that element's sites, in the structure's order.", "The polarisation is averaged over about 0.1 eV.", "Moments that are too large can reverse the polarisation's sign, as they do in iron.", "r²SCAN puts the magnetic metals Cr, Fe and Co too low in energy beside many of their compounds, so one that has been made can seem unstable, most of all where that element is among its competing phases.", "In our tests r²SCAN made most magnetic metals' net moments too large, a few by over half. A weak moment can be several times too large, and even a large one may not be real."], "caution": "Some of these results are doubtful; see the notes after them.", "structure": {"cell": {"a": 5.942, "b": 8.375, "c": 4.165}, "sites": [["V", "4e", 0.25, 0.25, 0], ["V", "4h", 0.2427, 0, 0.5], ["V", "4j", 0, 0.2482, 0.5], ["Fe", "2a", 0, 0, 0], ["Rh", "2b", 0.5, 0, 0]], "relaxed_in": "r²SCAN", "starting_structure": "a calculated one from the Alexandria database"}, "values": {"magnetic_order": "ferrimagnetic", "kind_of_order_is_decided_in_this_method": true, "net_moment_μB_per_formula_unit": 0.79, "magnetisation_T": 0.089, "site_moments_μB": {"V1": -0.57, "V2": -0.57, "V3": 0.64, "Fe": 1.87, "Rh": 0.21}, "spin_polarisation_at_fermi_level_percent": 13, "list_of_orders": [{"order": "parallel spins on Fe with V1 and V2 opposed", "energy_meV_per_magnetic_atom": 0}, {"order": "spins opposed in all of the Fe–Fe pairs at 4.17 Å and none at 5.13 Å", "energy_meV_per_magnetic_atom": 10.2}, {"order": "spins opposed in none of the Fe–Fe pairs at 4.17 Å and all at 5.13 Å", "energy_meV_per_magnetic_atom": 10.9}, {"order": "spins opposed in all of the Fe–Fe pairs at 4.17 Å and all at 5.13 Å (1.5 μB on Fe)", "energy_meV_per_magnetic_atom": 12.6}]}, "ground_state": {"method": "r²SCAN", "program": "dft", "energy_above_hull_meV_per_atom": 42}, "notes_on_the_results": {"notes": ["By their coarse meshes of k-points, the list's energies can be several meV off.", "Spins are opposed in all of the V2–V3 pairs at 2.53 Å and in all of the Fe–V2 pairs at 2.53 Å.", "This is the lowest state found from 28 collinear starts. The list's distances and energies, per V or Fe atom, are from rougher runs with fewer k-points, on the structure relaxed from parallel spins. With the two compared states relaxed and with the full k-points, the best other state whose large spins aren't parallel lies 9.5 meV per V or Fe atom higher. The list leaves out the state without moments, which lies at +23."]}}